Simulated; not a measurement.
{"formula": "Li7IrO6", "space_group": "R3", "property": "effective masses", "method": {"name": "r²SCAN without spin–orbit coupling or phonons, as the bare bands' conductivity masses, averaged over each edge's carriers at 300 K", "program": "The DFT code and BoltzTraP2 26.3.1"}, "notes": ["A carrier's mass is the harmonic mean over directions.", "The distance to the next band is the least at one k-point, among the states within 0.1 eV of the edge.", "The masses are averaged over magnetic domains.", "Spin–orbit coupling on its heavy atoms can change the masses markedly.", "The moments are held in their order, which a real crystal may have lost at 300 K. Another order, even of nearly the same energy, can halve or double a heavy mass.", "The remaining notes are on the crystal's structure and ground state.", "The magnetic orders were compared without spin–orbit coupling, which is strong on Ir, and can change which is lowest.", "r²SCAN can choose the wrong magnetic order, or give one to a crystal that really has none."], "caution": "Some of these results are doubtful; see the notes after them.", "values": {"electron_mass_mₑ": 31, "electron_masses_by_direction_mₑ": {"in the ab plane": 34, "along c": 26}, "electron_density_of_states_mass_mₑ": 17, "effective_density_of_conduction_states_at_300_K_per_cm3": 1.8e+21, "distance_to_the_next_conduction_band_of_its_spin_eV": 0.01, "hole_mass_mₑ": 7.1, "hole_masses_by_direction_mₑ": {"in the ab plane": 9.9, "along c": 4.5}, "hole_density_of_states_mass_mₑ": 9.5, "effective_density_of_valence_states_at_300_K_per_cm3": 7.3e+20, "distance_to_the_next_valence_band_of_its_spin_eV": 0.26}, "structure": {"cell": {"a": 5.52, "c": 14.197}, "sites": [["Li", "3a", 0, 0, 0], ["Li", "9b", 0.0102, 0.6229, 0.4564], ["Li", "9b", 0.0116, 0.2848, 0.5682], ["Ir", "3a", 0, 0, 0.3461], ["O", "9b", 0.0461, 0.3743, 0.0944], ["O", "9b", 0.0528, 0.7007, 0.9317]], "relaxed_in": "r²SCAN", "starting_structure": "a calculated one from the Open Quantum Materials Database"}, "ground_state": {"method": "r²SCAN", "program": "dft", "energy_above_hull_meV_per_atom": 34, "magnetic_order": "antiferromagnetic"}, "notes_on_the_results": {"notes": ["The gap of these bands, 0.35 eV, is well under HSE06's, 1.60, but HSE06 can overstate the gaps of such compounds, so either may be the nearer.", "The real crystal may be a metal, without these band edges.", "The magnetic cell is twice as large as the crystal's primitive cell. That folds the bands, so the next band can be the same one, brought from another wavevector.", "The remaining notes are on the crystal's structure and ground state.", "In its magnetic order, a distortion strains the crystal by up to 1.8% and shifts atoms by up to 0.07 Å, which is averaged out in the structure that is given.", "Without a U, the gap in r²SCAN of a compound with moments on an open d shell can be several times too narrow.", "By the formula's charges, its Ir has four 5d electrons, and in an octahedron spin–orbit coupling usually leaves such an ion with no moment (J = 0). So the real crystal may well have no moments on Ir, and no order of them. In our tests K₂OsBr₆ and Ba₂YIrO₆ kept their moments even with the coupling, though both are really non-magnetic (Warzanowski et al., doi:10.1103/PhysRevB.108.125120, 2023; and Hammerath et al., arXiv:1707.06027, 2017)."], "on_the_method": {"known_error": "We have no test on magnets or on bands as narrow as its electrons' and holes', whose masses depend strongly on the functional, and whose real carriers often hop as small polarons."}}, "run_times": {"this_property": ["r²SCAN single point with band energies, 5 runs (28 atoms, 150 k-points, spin-polarised): from 18 s (bands at 1 k-point) to 88 s (bands at 320 k-points) on 16 vCPUs (AMD EPYC), summing to 4.3 min.", "BoltzTraP2, band interpolation and Boltzmann transport (28 atoms, 8 bands, 355 irreducible k-points): 5 s on 4 vCPUs (AMD EPYC).", "Together these used 69 vCPU-minutes."]}}